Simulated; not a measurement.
{"formula": "CuInO2", "space_group": "P6_3/mmc", "property": "point defect", "of": {"defect": "In vacancy"}, "method": {"name": "r²SCAN supercell at one k-point, searched from several starting structures in PBEsol, corrected for its size, and set against HSE06's band edges", "program": "VASP 6.6.1, with our DFT code for the band edges and the permittivity, and pydefect 0.10.1 for the correction", "known_error": "This sort of defect wasn't checked systematically, but donors' levels deeper than 0.1 eV were 0.4 eV from measured ones on average, and anion vacancies' 0.6 eV, and localised holes were up to 0.8 eV too deep; formation energies were 0.5 eV off for Schottky and Frenkel pairs, nearly all in halides, and a like calculation of neutral oxygen vacancies was 0.8 eV off."}, "notes": ["Charges from +1 to −3 were calculated, in a supercell of 72 atoms whose images lie 9.9 Å apart. There, at one mean-value k-point, away from Γ, VASP relaxed 28 defect structures with PBEsol, and then, with r²SCAN, the best at each charge that the defect held. A relaxation stops, often at its first step in the second functional, once it is predicted to gain under 4 meV more in the first or 8 meV in the second, and that gain is counted. One that runs out of steps may have up to 50 meV left. The size correction (after Kumagai and Oba) uses a static permittivity of 6.7 to 9.0 by axis.", "At a charge of −1 or above, the vacancy's holes can bond the anions around it in many ways. So further starting structures brought those anions together, or moved one towards the empty site. The most promising new structures, if any, were also relaxed in r²SCAN, and count where it finds them clearly lower. A still lower one isn't ruled out.", "O₂ is taken as no richer than at 1000 K and 1 bar, and all else is at 0 K.", "The remaining notes are on the crystal's structure and ground state.", "r²SCAN binds monovalent Cu in oxides too weakly against divalent Cu and the metal, by about 0.1 eV for each Cu atom in our test against measurement. So it makes Cu₂O unstable against CuO and Cu, though the real one is stable.", "r²SCAN puts Cu's and Ag's filled d levels too high, so such a compound's gap is typically 0.8 to 1.5 eV too narrow, and can close."], "caution": "Some of these results are doubtful; see the notes after them.", "structure": {"cell": {"a": 3.307, "c": 11.545}, "sites": [["Cu", "2c", "1/3", "2/3", 0.25], ["In", "2a", 0, 0, 0], ["O", "4f", "1/3", "2/3", 0.0916]], "relaxed_in": "r²SCAN", "starting_structure": "a calculated one from the Open Quantum Materials Database"}, "values": {"host_band_gap_eV": 1.68, "stable_charges": [-1, -2, -3], "further_charges_may_be_stable": true, "transition_levels": [{"charges": "-1/-2", "above_valence_band_eV": null, "below_conduction_band_eV": null}, {"charges": "-2/-3", "above_valence_band_eV": 1.51, "below_conduction_band_eV": 0.17, "kind": "hole localised at the defect"}], "formation_energy_with_fermi_level_at_valence_band_top_eV": {"-1": null, "-2": 6.14, "-3": 7.65}, "formation_energy_with_fermi_level_in_mid_gap_eV": 4.46, "growth_for_these_energies": {"favours_the_defect": "most", "chemical_potentials_from_elements_at_0_K_eV": {"In": -2.31}, "in_equilibrium_with": ["the phases into which the crystal would decompose, in its place", "elemental Cu", "solid CuO from the Materials Project", "solid In₂O₃ from the Materials Project"]}, "unpaired_electrons": {"-2": 1, "-3": 0}, "capture_of_a_carrier": {"charge_before": -2, "captures": "electron", "zero_phonon_line_eV": 0.17, "relaxation_energy_eV": 0.48, "mean_phonon_energy_meV": 54, "huang_rhys_factor": null, "classical_barrier_to_nonradiative_capture_eV": 0.05, "emission_peak_if_radiative_eV": null, "emission_width_at_300_K_eV": null}}, "ground_state": {"method": "r²SCAN", "program": "our DFT code", "energy_above_hull_meV_per_atom": 21, "magnetic_order": "none"}, "notes_on_the_results": {"notes": ["Aligned by the mean electrostatic potential, HSE06's valence-band top lies 0.79 eV below r²SCAN's, and its conduction-band bottom 0.20 eV above r²SCAN's, whose gap is 0.69 eV with the supercell's settings. Unless it is said below, a deep level stays put while those edges move, so its depth changes by that edge's shift.", "The level (−1/−2) isn't given: a further hole may well be held like the one before it, but this method can't show how deeply. At the level (−2/−3) the hole is localised on a single Cu (one with 2 O neighbours). Its energy is taken from the orbital that it empties, in the distorted cell with that orbital filled, since r²SCAN would spread it out, and moves with the valence-band top from r²SCAN to HSE06. It isn't known whether the defect can turn positive.", "At a charge of −3, its 6 nearest O (at first 2.18 Å away) move about 0.25 Å outwards. At a charge of −2 the defect has the localised hole. 62% of its orbital is on one Cu, with 24% on one O nearby. The Cu's 2 bonds to O, of 1.78 to 1.83 Å, shorten by between 0.00 and 0.04 Å. The angle between those two bonds closes from 177° to 157°.", "These energies put the crystal 21 meV per atom above its competing phases of other formulas, which is within the functional's error, so it is taken as level with them, which narrows the chemical potentials' range or fixes them.", "At a charge of −2 the defect can capture an electron from the conduction-band bottom, which frees 0.17 eV. The atoms then move, by 4.1 amu^½ Å in mass-weighted distance, and give 0.48 eV to phonons, which is more than that, so it gives off no light. Of that relaxation, 0.13 eV is the correction for the cell's size, mostly for the ions' polarisation beyond it. The motion and its forces are only those within the cell. By the forces that set off that motion, the phonons' mean energy is 54 meV, and so the Huang–Rhys factor is 9.0. The two states' parabolas cross 0.05 eV up, which is the classical barrier to capture without light. Any error in HSE06's gap passes into these energies. Stiff modes rule the phonons' mean energy, and far softer ones the atoms' motion, so that Huang–Rhys factor can't be trusted. In our tests in GaN, this method's emission peaks were 0.15 to 0.9 eV too low.", "These further numbers aren't settled. States at a charge of 0, −1 and −2 aren't counted, since some of the charge is in a band. If they are counted, then by r²SCAN's own states, at +1, 0, −1, −2 and −3, without the trapped one, (0/−1) lies 0.19 eV above the valence-band top, (−1/−2) lies 0.55 eV above the valence-band top and (−2/−3) lies 0.76 eV below the conduction-band bottom. A carrier in a wide orbital is counted from its band edge there, and moves with it from r²SCAN to HSE06. The energy of so spread a hole depends on the cell. At its one k-point, the perfect crystal's highest filled level lies 0.03 eV below the valence-band top.", "Whether a charge more positive than −1 is stable isn't known, since that turns on an energy that this method can't give.", "These numbers aren't settled, and are only for information. With the Fermi level at the valence-band top, the formation energy came out at 5.64 eV or less at a charge of 0 and 5.89 eV or less at −1. A bound isn't a run's energy, but that of the next charge with a weakly bound carrier added.", "The size correction reaches 3.0 eV, so the energy at a charge of −3 is less sure."]}, "run_times": {"this_property": ["Our DFT code, r²SCAN single point (8 atoms, 98 k-points): 5 s on 4 vCPUs (AMD EPYC).", "Our DFT code, HSE06 single point with band energies (8 atoms, 192 k-points, bands at 2 k-points): 37 s on 16 vCPUs (AMD EPYC).", "Our DFT code, r²SCAN single point with band energies (8 atoms, 243 k-points, bands at 4 k-points): 5 s on 4 vCPUs (AMD EPYC).", "Our DFT code, r²SCAN DFPT Γ-point phonons, permittivity and Born charges with their ground state (8 atoms, 300 k-points, further k-points of its own for the field's response): 36 s on 16 vCPUs (AMD EPYC).", "pydefect, finite-size charge corrections, 32 runs: 2 to 4 s each on 4 vCPUs, summing to 77 s.", "Its runs, timed or not, include those on the perfect crystal, and any on an element, but not those behind its hull of competing phases."]}}